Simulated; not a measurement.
{"formula": "Sr3Pt8Au", "space_group": "R3m", "property": "Mössbauer parameters", "of": {"nucleus": "197Au"}, "method": {"name": "r²SCAN", "program": "dft", "known_error": "Those of linear gold(I) were 11 to 38% too small, and those of square-planar gold(III) up to 1.9 mm/s off, most of all where the measured one is near zero."}, "notes": ["Spin–orbit coupling is left out, which can move the gradients at and beside Pt and Au. In our tests it moved some heavy elements' by next to nothing, and Bi's in Bi₂Se₃ by over half."], "structure": {"cell": {"a": 5.455, "c": 26.766}, "sites": [["Sr", "3a", 0, 0, 0], ["Sr", "3a", 0, 0, 0.1288], ["Sr", "3a", 0, 0, 0.5103], ["Pt", "3a", 0, 0, 0.3161], ["Pt", "3a", 0, 0, 0.8167], ["Pt", "9b", 0.1664, 0.8336, 0.9009], ["Pt", "9b", 0.1679, 0.8321, 0.3988], ["Au", "3a", 0, 0, 0.6323]], "relaxed_in": "r²SCAN", "starting_structure": "a calculated one from the Alexandria database"}, "values": {"sites": {"Au": {"isomer_shift_mm_per_s": null, "quadrupole_splitting_mm_per_s": -0.22, "Vzz_1e21_V_per_m2": -2.05, "asymmetry": 0, "Vzz_axis": "along c (towards a neighbouring Sr)"}}}, "ground_state": {"method": "r²SCAN", "program": "dft", "energy_above_hull_meV_per_atom": 34, "magnetic_order": "none"}, "notes_on_the_results": {"notes": ["The parameters are for atoms at rest. Velocities are for the γ ray of 77.3 keV. The splitting has the sign of eQVzz, for the ground level's tabulated quadrupole moment Q of +547 mb (Stone, IAEA, INDC(NDS)-0833, 2021).", "At Au the isomer shift comes out as +0.24 mm/s.", "By Löwdin's projections in the DFT code, Au's d orbitals hold 9.78 electrons, and dxy + dx²−y² − (dxz + dyz)/2 − dz² is 0.00, with z along the axis of Vzz. These counts move charge from anions to cations, so they compare only between sites with like neighbours, and to about 0.03 electron. A positive imbalance makes Vzz more positive, but uneven p orbitals, which aren't counted, often outweigh it.", "The isomer shift is against a source in Pt, from the density at the nucleus by a straight line that is fitted to the measured shifts of 12 sites. It misses those by nearly a fifth of their range, so the shift isn't given as a value."]}, "run_times": {"this_property": ["r²SCAN single point with electric field gradients (12 atoms, 864 k-points): 2.1 min on 4 vCPUs (Intel Xeon).", "r²SCAN single point with electric field gradients on a coarser k-mesh as a check (12 atoms, 500 k-points): 2.1 min on 4 vCPUs (Intel Xeon).", "r²SCAN single point (12 atoms, 500 k-points): 2.2 min on 4 vCPUs (Intel Xeon).", "Together these used 26 vCPU-minutes."]}}